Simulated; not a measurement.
{"formula": "LiTlNpF6", "space_group": "P-31c", "property": "Bader charges", "method": {"name": "r²SCAN+U (U = 1 eV on Np), with Bader's analysis of the density", "program": "our DFT code", "known_error": "In our tests on over 100 crystals, our DFT code's and VASP's mean charges of an element differed by 0.01 e in the median, and by about 0.3 e at most, in perchlorates, where our DFT code's match a calculation with all the electrons."}, "notes": ["A Bader charge is not an oxidation state: in a salt it's usually smaller, and in an alloy it also counts how the atoms share the space.", "Our own script averages the atoms' charges, and gives any maximum of the density on a bond between two like atoms of a non-metal or metalloid to those atoms.", "The values leave out spin–orbit coupling.", "The remaining notes are on the crystal's structure and ground state.", "The ground state's moments on neptunium are the spins alone, without the orbital moments that spin–orbit coupling brings. The real moments on neptunium, and their order, may be quite different, or they may vanish.", "With spin–orbit coupling a gap in r²SCAN+U is usually too narrow, so it needn't be nearer the real one than the gap without.", "r²SCAN+U can choose the wrong magnetic order, or give one to a crystal that really has none."], "caution": "The crystal's structure or ground state is in some doubt; see the notes after the results.", "values": {"mean_charges_e": {"Li": 0.92, "Tl": 0.92, "Np": 2.77, "F": -0.77}, "mean_basin_volumes_Å3": {"Li": 3.0, "Tl": 32.3, "Np": 17.1, "F": 17.2}}, "structure": {"cell": {"a": 5.615, "c": 12.063}, "sites": [["Li", "2c", "1/3", "2/3", 0.25], ["Tl", "2b", 0, 0, 0], ["Np", "2d", "2/3", "1/3", 0.25], ["F", "12i", 0.0154, 0.3803, 0.1542]], "relaxed_in": "r²SCAN+U (U = 1 eV on Np)", "starting_structure": "a calculated one from the Alexandria database"}, "ground_state": {"method": "r²SCAN+U", "program": "our DFT code", "energy_above_hull_meV_per_atom": 86, "magnetic_order": "ferromagnetic", "kind_of_order_is_decided_in_this_method": false}, "notes_on_the_results": {"notes": ["The basins leave out 5% of the cell, where the density is under 0.001 electrons per bohr³.", "The remaining notes are on the crystal's structure and ground state.", "The magnetic order is undecided, since the lowest states are too close to rank with confidence."]}, "run_times": {"this_property": ["Our DFT code, r²SCAN+U single point with Bader charges (18 atoms, 147 k-points, spin-polarised): 35 s on 16 vCPUs (Intel Xeon)."]}}